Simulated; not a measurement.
{"film": "hydrogenated amorphous silicon, with 10% H", "gas": "O₂", "method": "Plane-wave PAW DFT in VASP 6.6.1, at Γ, in fixed periodic cells with one neutral molecule or atom of the gas. The learned potential PET-MAD-S 1.6, with D3, proposed the sites and paths, and chose the optimiser's steps. It knows no spin, so it was shown N₂ in place of O₂. The search can therefore miss places where O₂ takes an electron from the film or reacts with it. Any structure here was then relaxed on r²SCAN+rVV10's own forces, with a cutoff of 400 eV and VASP's standard PAW datasets for most non-metals. Those settings also gave the vibrations, and leave multiple bonds such as N₂'s about 1% too long. Energies are single points at those structures, with more accurate datasets and a cutoff of 600 eV, in r²SCAN+rVV10, rev-vdW-DF2, PBE0-D3(BJ) and r²SCAN. The last lacks long-range dispersion, and any of them may prefer another site or path than the first's. O₂ is held in its triplet. Energies have no zero-point or thermal term, unless they say so.", "cells": "The film is modelled by 6 periodic cells, with no surface, which were chosen from 20 for a low energy, a wide gap and few dangling bonds. First learned NEP potentials quenched them from the melt at a median of about 20 K/ps and a chosen density, with springs against gas molecules, and the learned PET-MAD-S 1.6 annealed those. r²SCAN, in an earlier build of our DFT code, then aged each by keeping whichever of over 100 local disturbances lowered it, and r²SCAN+rVV10 relaxed it to zero stress. This case tried 5 of them, with their atoms relaxed again in VASP.", "check_against_measurements": "This case has no verdict of its own. r²SCAN+rVV10's medians, with zero-point energy, were compared with measurements by marks that were set beforehand. For He, Ne, H₂, O₂, Ar and N₂ in plain, melt-quenched amorphous SiO₂ they're 0.07 eV from silica glass's heats of solution on average, and five bind too strongly. That passes the mark of 0.1 eV, but is 64% of their mean size, so it shows little more than that they're small. SiO₂ of ordinary density that was built by bond switching does the same.", "known_errors": "These are in r²SCAN+rVV10, with percentages of the values' mean size. A case's cells scatter by 0.12 eV (33%) on average, as a standard deviation, so a median of five is itself rough. In cells of 22 films, nearly all of light elements, eight k-points, relaxing at the final settings, or single points in a second code (our DFT code) each moved the value by at most 0.006 eV (under 2%) on average, as did eight copies of the cell with one molecule, in the learned potential. A harder search from another seed found a site more than 0.05 eV lower in 1 of 30 cells, by 0.38 eV (57% of that one).", "film_alone": {"atoms_in_a_cell": {"H": 12, "Si": 108}, "density_g_per_cm3": 2.16, "median_gap_at_Γ_eV": {"r²SCAN+rVV10": 1.17, "rev-vdW-DF2": 1.01, "PBE0-D3(BJ)": 2.23, "r²SCAN": 1.18}}, "definitions": "A cell's energy of solution is that of moving one molecule or atom from the vacuum to the lowest site found in that cell, and is negative where it binds. The gas has to stay whole, with no new covalent bond, though it may bind to a metal's ion, and H₂O, NH₃, HF and H₂ to any cation. The potential relaxed it from dozens of starts in each cell, and r²SCAN+rVV10 from the lowest few of those. A real film also has rare sites that cells so small lack, which could hold the first of a gas more tightly. The gas's vibrations are harmonic, with the film held. One whose force constant is negative or under 0.05 eV/Å² is listed as soft, and is raised to that wherever it's used. The film's strain energy is that of its atoms as they stand, with the gas taken away, minus the relaxed film's. Two of the film's atoms count as bonded up to 0.33 Å beyond their covalent radii's sum, but not a metal to a metal, Si or Ge, nor two cations that only share an edge. A bond is listed as broken or made only if their distance also changes by more than 0.5 Å.", "cells_with_a_value": 5, "doubts": ["Some of these results are doubtful; see the notes after them."], "free_gas_in_r²SCAN+rVV10": {"bonds_Å": [1.224], "wavenumbers_per_cm": [1640]}, "median_energy_of_solution_eV": {"r²SCAN+rVV10": -0.15, "rev-vdW-DF2": -0.24, "PBE0-D3(BJ)": 0.0, "r²SCAN": 0.08}, "methods_with_dispersion_agree": {"on_the_sign": true, "spread_eV": 0.24, "as_a_percent_of_r²SCAN+rVV10's": 160}, "r²SCAN+rVV10's_median_with_the_gas's_zero-point_energy_eV": -0.14, "by_cell": {"cell 1": {"energy_above_the_free_gas_eV": {"r²SCAN+rVV10": -0.15, "rev-vdW-DF2": -0.18, "PBE0-D3(BJ)": 0.0, "r²SCAN": 0.08}, "r²SCAN+rVV10": {"zero-point_energy_above_the_free_gas's_eV": 0.02, "gas's_wavenumbers_per_cm": [50, 70, 90, 120, 130, 1450], "gas's_bonds_Å": [1.24], "nearest_contacts_Å": "O···H 2.43, O···H 2.49, O···H 2.72, O···H 2.76, O···Si 2.91, O···H 2.95", "gas's_Bader_charge": -0.17, "gas's_share_of_its_free_spin": 0.93, "from_its_centre_to_the_untouched_film's_nearest_atom_Å": 2.39, "film's_largest_move_Å": "Si 0.12", "film's_strain_energy_eV": 0.03, "film's_bonds_changed": "none", "gas's_atoms_from_its_centre_Å": "O -0.17 0.59 0.05; O 0.17 -0.59 -0.05", "film's_atoms_within_4_Å_of_that_centre": "H -2.15 -0.29 -1.17; H 0.09 -0.70 -2.48; H -2.28 -0.83 1.20; Si 2.31 1.08 1.51; H -0.41 -2.72 1.53; H 1.57 -3.11 -0.72; Si 0.81 1.23 3.32; H 2.77 0.70 -2.27; Si 3.24 -1.01 1.36; Si 2.47 2.83 -0.11; Si -3.62 -0.02 -1.09; Si -2.65 -0.62 2.63; Si -0.67 -0.37 -3.72; Si -0.66 -0.53 3.80; Si 0.13 -2.58 2.92"}}, "cell 2": {"energy_above_the_free_gas_eV": {"r²SCAN+rVV10": 0.05, "rev-vdW-DF2": -0.24, "PBE0-D3(BJ)": 0.42, "r²SCAN": 0.32}, "r²SCAN+rVV10": {"zero-point_energy_above_the_free_gas's_eV": 0.02, "gas's_wavenumbers_per_cm": [70, 110, 140, 150, 230, 1180], "gas's_bonds_Å": [1.284], "nearest_contacts_Å": "O···Si 2.49, O···Si 2.81, O···Si 2.82, O···Si 2.83, O···Si 3.01, O···Si 3.02", "gas's_Bader_charge": -0.54, "gas's_share_of_its_free_spin": 0.71, "from_its_centre_to_the_untouched_film's_nearest_atom_Å": 2.8, "film's_largest_move_Å": "H 0.10", "film's_strain_energy_eV": 0.03, "film's_bonds_changed": "none", "gas's_atoms_from_its_centre_Å": "O 0.23 0.59 0.08; O -0.23 -0.59 -0.08", "film's_atoms_within_4_Å_of_that_centre": "Si 1.42 1.35 -1.97; Si 1.28 -1.09 -2.39; Si 1.76 -2.54 -0.55; Si -1.03 -0.17 2.98; Si -2.25 0.73 -2.17; Si -1.29 -2.26 1.95; Si -0.66 2.37 -2.19; Si -2.04 1.72 2.02; Si -3.20 1.29 -0.06; Si -0.98 -0.97 -3.20; Si 1.93 2.46 1.73; Si 0.11 -3.61 0.61; Si -0.36 3.31 1.58; Si 2.30 2.99 -0.53; Si 3.25 -1.72 1.05; Si 3.54 0.59 1.40"}}, "cell 3": {"energy_above_the_free_gas_eV": {"r²SCAN+rVV10": -0.35, "rev-vdW-DF2": -0.39, "PBE0-D3(BJ)": -0.2, "r²SCAN": -0.11}, "r²SCAN+rVV10": {"zero-point_energy_above_the_free_gas's_eV": 0.01, "gas's_wavenumbers_per_cm": [40, 60, 70, 80, 100, 1510], "gas's_bonds_Å": [1.234], "nearest_contacts_Å": "O···H 2.56, O···H 2.76, O···H 2.96, O···H 3.09, O···H 3.10, O···Si 3.14", "gas's_Bader_charge": -0.12, "gas's_share_of_its_free_spin": 0.95, "from_its_centre_to_the_untouched_film's_nearest_atom_Å": 2.67, "film's_largest_move_Å": "H 0.05", "film's_strain_energy_eV": 0.0, "film's_bonds_changed": "none", "gas's_atoms_from_its_centre_Å": "O 0.56 -0.01 0.25; O -0.56 0.01 -0.25", "film's_atoms_within_4_Å_of_that_centre": "H -1.89 0.48 1.89; H -0.54 -2.54 0.79; H -0.31 -1.69 -2.66; Si 2.79 1.25 -1.56; H 1.56 -2.35 2.00; H -2.86 -1.25 1.60; H -2.10 -2.30 -1.63; Si 1.02 2.31 -2.64; Si -1.29 2.78 -2.03; Si 0.52 2.23 2.90; H -3.67 0.49 0.36; Si -1.79 1.54 2.93; Si -0.62 -0.71 -3.73; Si -2.17 0.93 -3.19"}}, "cell 4": {"energy_above_the_free_gas_eV": {"r²SCAN+rVV10": -0.04, "rev-vdW-DF2": -0.09, "PBE0-D3(BJ)": 0.11, "r²SCAN": 0.19}, "r²SCAN+rVV10": {"zero-point_energy_above_the_free_gas's_eV": 0.02, "gas's_wavenumbers_per_cm": [60, 80, 100, 130, 170, 1450], "gas's_bonds_Å": [1.238], "nearest_contacts_Å": "O···H 2.35, O···H 2.47, O···H 2.50, O···H 2.67, O···H 2.96, O···Si 3.09", "gas's_Bader_charge": -0.19, "gas's_share_of_its_free_spin": 0.93, "from_its_centre_to_the_untouched_film's_nearest_atom_Å": 2.22, "film's_largest_move_Å": "H 0.21", "film's_strain_energy_eV": 0.05, "film's_bonds_changed": "none", "gas's_atoms_from_its_centre_Å": "O 0.34 0.38 0.35; O -0.34 -0.38 -0.35", "film's_atoms_within_4_Å_of_that_centre": "H 0.92 1.11 -1.94; H -1.92 -1.12 1.23; H -1.98 1.01 -1.64; H 2.79 -0.20 1.26; Si -1.71 -0.67 2.64; Si 1.09 0.22 -3.13; Si 0.94 -2.10 -2.58; Si 1.25 -3.25 -0.35; H -2.16 -2.69 -0.67; Si 0.49 -1.23 3.30; Si 2.44 -0.11 2.71; Si -0.02 2.93 2.25; Si 0.78 3.72 0.03; Si 0.50 -3.25 2.07; Si -1.87 1.58 3.08"}}, "cell 5": {"energy_above_the_free_gas_eV": {"r²SCAN+rVV10": -0.25, "rev-vdW-DF2": -0.27, "PBE0-D3(BJ)": -0.15, "r²SCAN": -0.03}, "r²SCAN+rVV10": {"zero-point_energy_above_the_free_gas's_eV": 0.02, "gas's_wavenumbers_per_cm": [50, 70, 80, 100, 110, 1550], "gas's_bonds_Å": [1.23], "nearest_contacts_Å": "O···H 2.53, O···H 2.58, O···H 2.61, O···H 2.62, O···H 2.73, O···H 3.03", "gas's_Bader_charge": -0.09, "gas's_share_of_its_free_spin": 0.97, "from_its_centre_to_the_untouched_film's_nearest_atom_Å": 2.51, "film's_largest_move_Å": "H 0.11", "film's_strain_energy_eV": 0.01, "film's_bonds_changed": "none", "gas's_atoms_from_its_centre_Å": "O -0.19 0.00 0.58; O 0.19 0.00 -0.58", "film's_atoms_within_4_Å_of_that_centre": "H -2.09 -1.53 -0.10; H 2.59 0.50 0.35; H 0.30 2.57 0.63; H 0.36 -2.20 1.80; H -0.13 1.59 2.80; H 2.82 -1.26 0.98; H -2.61 2.06 0.94; H -1.93 -1.23 2.74; Si 0.34 3.66 -0.40; Si -0.66 1.72 -3.22; Si -3.34 -1.50 -0.91; Si 3.38 1.69 -0.06; Si 0.85 -1.87 -3.21; Si 1.14 2.93 -2.45"}}}, "notes_on_the_results": {"doubts": ["The gas broke up or bonded to the film in r²SCAN+rVV10's runs at 3 of 11 sites. Those runs are left out. Many starts force it into tight places, so that share isn't a likelihood. Such a reaction could hold it more tightly, or carry it through in another form.", "At cell 2's lowest site, the gas has taken 0.5 of an electron, so it's partly an ion, which semilocal functionals tend to favour.", "At cell 2's lowest site, some of the gas's spin has passed to the film.", "At cell 5's lowest site, r²SCAN+rVV10's gap is only 0.28 eV, so another electronic state may be lower."]}, "run_times": ["r²SCAN+rVV10 relaxation and vibrations of the free gas, in VASP (2 atoms): 442 s on 16 vCPUs (AMD EPYC).", "single points in r²SCAN+rVV10, then rev-vdW-DF2, then r²SCAN, then PBE0-D3(BJ), in VASP, 12 runs (2 to 122 atoms): 340 to 8,478 s each on 16 vCPUs (AMD EPYC, Intel Xeon).", "r²SCAN+rVV10 relaxation of the film alone, in VASP, 5 runs (120 atoms): 241 to 416 s each on 16 vCPUs (AMD EPYC, Intel Xeon).", "the search for sites and paths with the learned potential PET-MAD-S 1.6, 5 runs (122 atoms): 891 to 2,411 s each on 16 vCPUs (AMD EPYC, Intel Xeon).", "r²SCAN+rVV10 relaxation of the gas at a site, in VASP, 11 runs (122 atoms): 628 to 2,206 s each on 16 vCPUs (AMD EPYC, Intel Xeon).", "single points in r²SCAN+rVV10, in VASP, 6 runs (120 atoms): 351 to 566 s each on 16 vCPUs (AMD EPYC).", "r²SCAN+rVV10 vibrations of the gas in the held film, in VASP, 6 runs (122 atoms): 2,305 to 4,577 s each on 16 vCPUs (AMD EPYC).", "r²SCAN+rVV10 search for the saddle at a top, in VASP, 5 runs (122 atoms): 1,453 to 4,372 s each on 16 vCPUs (AMD EPYC).", "r²SCAN+rVV10 relaxations from both sides of the highest top, in VASP (122 atoms): 15,402 s on 16 vCPUs (AMD EPYC)."]}